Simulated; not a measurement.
{"formula": "TiCo2Ni6", "space_group": "C2/m", "property": "orbital make-up of the electronic states", "method": {"name": "r²SCAN, with Löwdin's projections of the states", "program": "our DFT code", "known_error": "In our tests on 61 crystals, our DFT code and VASP agreed within 0.05 eV on a centre and 1 point on a share nine times in ten, but another choice of orbitals often changes a share by 10 to 60% of itself, and typically moves a centre by 0.1 eV, or by 0.3 for an early metal's d and 0.7 for a metal's p."}, "notes": ["Our DFT code projects the states on free atoms' orbitals, made orthogonal by Löwdin's method, and our own script averages over energy, so counts and shares are approximate.", "A shell's centre is the mean energy of the middle 80% of its filled states, over all its element's atoms, and its marks are the means around their 10% and 90% points. Its count includes its share of the bonds, so a formally empty shell has one too.", "Energies are from the Fermi level, and states are counted down to −12 eV, or −17 for Ti 3d. A shell may have gaps between its marks, so its centre is a mean and needn't be a level. Weight in a distant band can pull a mark far out, and the centre too.", "Densities of states are of both spins, and are converged to about 5%, except beside narrow peaks and in dips. Those at the Fermi level are averaged over about 0.1 eV, so beside a steep edge they take in its tail.", "The rest of the states lies in shells that aren't named, such as most elements' outer s, or in no orbital, as between the atoms. Most metals' empty p shells aren't projected on, so their neighbours' counts and shares take in part of that weight.", "The remaining notes are on the crystal's structure and ground state.", "r²SCAN puts the magnetic metals Cr, Fe and Co too low in energy beside many of their compounds, so one that has been made can seem unstable, most of all where that element is among its competing phases.", "r²SCAN can give a metal moments that are too large, or that the real one lacks, and can choose the wrong order."], "values": {"filled_shells": {"Ti 3d": {"electrons_per_atom": 3.0, "centre_eV": -2.65, "lower_mark_eV": -4.8, "upper_mark_eV": -0.5}, "Co 3d": {"electrons_per_atom": 7.7, "centre_eV": -2.72, "lower_mark_eV": -4.6, "upper_mark_eV": -0.7}, "Ni 3d": {"electrons_per_atom": 8.8, "centre_eV": -2.34, "lower_mark_eV": -4.2, "upper_mark_eV": -0.9}}, "states_at_the_fermi_level_per_eV_per_atom": 0.99, "mean_states_per_eV_per_atom_in_ranges_from_the_fermi_level": {"−1.5 to 0 eV": 1.5, "−0.3 to 0 eV": 0.93, "0 to 0.3 eV": 0.91, "0 to 1.5 eV": 0.78}, "shares_at_the_fermi_level_percent": {"Ni 3d": 55, "Co 3d": 24, "Ti 3d": 8, "the rest": 12}, "states_at_the_fermi_level_per_eV_per_atom_of_its_element": {"Ti 3d": 0.76, "Co 3d": 1.08, "Ni 3d": 0.83}}, "structure": {"cell": {"a": 7.988, "b": 3.497, "c": 7.55, "beta": 109.14}, "sites": [["Ti", "2a", 0, 0, 0], ["Co", "4i", 0.3226, 0, 0.7654], ["Ni", "4i", 0.0018, 0, 0.3352], ["Ni", "4i", 0.3354, 0, 0.1154], ["Ni", "4i", 0.3355, 0, 0.4471]], "relaxed_in": "r²SCAN", "starting_structure": "a calculated one from the Alexandria database"}, "ground_state": {"method": "r²SCAN", "program": "our DFT code", "energy_above_hull_meV_per_atom": 110, "magnetic_order": "ferromagnetic"}, "notes_on_the_results": {"notes": ["Within 1.5 eV of the Fermi level the density of states, per eV and atom and averaged over about 0.1 eV, is highest (2.80) at −1.40 eV. Within 1.5 eV of the Fermi level it is lowest (0.46) at +1.35 eV."]}, "run_times": {"this_property": ["Our DFT code, r²SCAN single point with density of states (9 atoms, 12×12×12 k-mesh, 21×21×21 k-mesh for the density of states, spin-polarised): 7.8 min on 16 vCPUs (Intel Xeon)."]}}